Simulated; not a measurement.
{"step": "AlH(CH3)I* → Al(CH3)I* + H*", "face": "Al₃Sc(111)", "about": "Part of a network of reactions for the thermal atomic layer deposition of Al3Sc on itself. The slab was cut from the crystal at rev-vdW-DF2's lattice (a = 4.094 Å), and is 7.3 Å thick, with its lowest 50% of atoms held and Al and Sc outermost. In rev-vdW-DF2 it had the lowest surface energy of 9 endings of 5 low-index faces that aren't polar, each in its smallest cell, at chemical potentials midway between those of the film's equilibria with its two neighbouring solids. In rev-vdW-DF2's tests of this slab with Cl, CO and an adatom, a finer k-mesh than the energies' moved an energy of adsorption by up to 0.03 eV (2.3%), a wider cell (where the site was the same) by 0.04 eV (2.8%), and more held layers by 0.11 eV (7.6%), where the percentages are of those energies' mean size.", "method": "Plane-wave PAW DFT in our DFT code. rev-vdW-DF2 made the structures and vibrations, from starts that learned potentials proposed, and r²SCAN+rVV10, optB88-vdW and RPBE are single points on those structures. optB88-vdW is close kin to rev-vdW-DF2, so their agreement shows little, and RPBE has no dispersion, so it binds large fragments too weakly. A star marks what is adsorbed. Each fragment is alone in its cell on a clean face, where a film that grows is crowded and rough. Energies are electronic, with no zero-point energy unless they say so. The slab is Al48Sc16, with its lowest 32 atoms held, in a cell of 1.16 nm² by 25 Å, with a dipole correction. Its k-mesh is 2×2 shifted for structures and 3×3 shifted for energies, which are extrapolated from a Gaussian smearing of 0.2 eV. Each energy had a search for lower electronic states. rev-vdW-DF2's also tested for a magnet, and the other methods have spin only where it found one. Wavenumbers are with the slab held still, so by the reduced mass the stretch of a bond to one of its atoms is too low, by up to about half where that atom is much the lighter. Reactants and products are each at their lowest found, and apart, from runs that aren't among those timed here. Free molecules and solids were relaxed in rev-vdW-DF2 too, in cells and meshes of their own, and each method has one cutoff for them and the slab. Atoms count as bonded within 1.22 times the sum of their covalent radii plus 0.1 Å, and hollows of different stacking aren't told apart.", "search": "The learned potential PET-MAD began 18 scans and 40 guesses with the bonds half made, and refined the lowest, which it also tried at 24 other places. Another learned potential climbed from 32 copies of the lowest tops. DFT tried 4 of the lowest paths, and a lower one may exist. Moves between sites and conformers are taken to be faster than the step. One calculator jumped between all these structures, which is the likely cause of any warning on its trajectory's energy.", "known_errors": ["Against 15 barriers of small molecules on Ru, Rh, Ir and NiAl, derived from measurements (three are those of functionals that match molecular beams, one of them RPBE), the mean absolute error was 0.41 eV (46% of the mean size) in rev-vdW-DF2, 0.50 (55%) in r²SCAN+rVV10, 0.35 (39%) in optB88-vdW and 0.16 (18%) in RPBE. On average rev-vdW-DF2 put the 7 from the gas 0.56 eV (77%) too low, the 5 splittings on the surface 0.29 eV (31%) too low and the 3 recombinations 0.28 eV (22%) too high. In rev-vdW-DF2, 29 differences between them of over 0.2 eV (0.87 on average) were 58% off, and 86% had the right sign. So rev-vdW-DF2 missed our pass mark (0.2 eV and 25%, with differences under 50% off and 85% right in sign). RPBE met it. Trends between faces are barely tested. No measured case had a halogen, a precursor or a large ligand, or was on Mo or a silicide.", "In all 26 whole reactions that were checked against tabulated enthalpies (of metal halides, carbonyls and RuO₄), all four methods put the way from the gaseous precursor to the film too far uphill, by a mean 1.6 to 1.9 eV a molecule (47% to 57% of the mean size). Their spread doesn't show this error, and how it's shared among the steps is unknown.", "A random 162 steps were searched again on PET-MAD alone, about three times as hard and from another seed. In rev-vdW-DF2 its top was over 0.1 eV lower (about 14% of a typical barrier) in 24, and that much higher in 11. Only 10 of the lower ones were converged saddles that lead to the products, and those were at most 0.5 eV lower.", "As a test of the program alone, VASP made r²SCAN+rVV10 single points on the same structures for 1099 steps of smaller fragments without spin. Its barriers differed from our DFT code's by a mean 0.004 eV (0.6% of their mean size), and by at most 0.03."], "outcome": "The top is a saddle that was converged on DFT's forces, with a negative curvature along its mode. DFT relaxations from its two sides gave the structures before and after it. Those could stop at 0.05 eV/Å, so either may be a shelf and no true minimum.", "top_above_the_reactants_eV": {"rev-vdW-DF2": 0.03, "r²SCAN+rVV10": 0.02, "optB88-vdW": 0.04, "RPBE": 0.02, "range": "0.02 eV, of values near zero (0.02 eV without RPBE)"}, "top_above_the_free_molecule_eV": {"rev-vdW-DF2": -1.9, "r²SCAN+rVV10": -2.05, "optB88-vdW": -1.87, "RPBE": -1.1, "range": "0.95 eV, 55% of their mean size (0.18 eV without RPBE)", "signs": "agree"}, "reaction_energy_eV": {"rev-vdW-DF2": -0.34, "r²SCAN+rVV10": -0.38, "optB88-vdW": -0.33, "RPBE": -0.38, "range": "0.05 eV, 14% of their mean size (0.05 eV without RPBE)", "signs": "agree"}, "rates": {"about": "By transition-state theory, at kT/h over the highest in free energy of the top and the two sides, with no tunnelling, diffusion or count of equivalent paths. Where two fragments meet, a constant is per site, and is to be multiplied by both coverages. The adsorbate's atoms vibrate harmonically on a rigid slab, with imaginary modes and those under 50 cm⁻¹ raised to that, which understates the entropy of what is loosely bound.", "°C": [200, 300, 400], "forward": {"rev-vdW-DF2_zero_point_change_to_the_top_eV": -0.04, "rev-vdW-DF2_prefactor_over_the_top_at_300_°C_per_s": "7.9e+12", "log10_rate_constant_per_s": {"rev-vdW-DF2": [13.0, 13.0, 13.1], "r²SCAN+rVV10": [13.0, 13.1, 13.1], "optB88-vdW": [12.9, 12.9, 13.0], "RPBE": [13.0, 13.1, 13.1], "range": [0.1, 0.2, 0.1], "range_without_RPBE": [0.1, 0.2, 0.1]}}, "backward": {"rev-vdW-DF2_zero_point_change_to_the_top_eV": -0.04, "rev-vdW-DF2_prefactor_over_the_top_at_300_°C_per_s": "9.8e+12", "log10_rate_constant_per_s": {"rev-vdW-DF2": [9.4, 10.1, 10.6], "r²SCAN+rVV10": [9.0, 9.8, 10.3], "optB88-vdW": [9.3, 10.0, 10.5], "RPBE": [9.0, 9.8, 10.3], "range": [0.4, 0.3, 0.3], "range_without_RPBE": [0.4, 0.3, 0.3]}}, "from_the_gas": {"about": "Of an ideal gas that is trapped at every collision, and then either leaves or takes this step, on 15 sites a nm².", "collisions_per_site_and_s_at_10_Pa": [6200.0, 5600.0, 5200.0], "log10_chance_per_collision": {"rev-vdW-DF2": [0.0, 0.0, 0.0], "r²SCAN+rVV10": [0.0, 0.0, 0.0], "optB88-vdW": [0.0, 0.0, 0.0], "RPBE": [0.0, 0.0, 0.0], "range": [0.0, 0.0, 0.0], "range_without_RPBE": [0.0, 0.0, 0.0]}}}, "in_rev-vdW-DF2": {"apart": {"AlH(CH3)I*": "Al to 2 Al and 1 Sc; H to 1 Al and 1 Sc; I to 1 Sc", "Al(CH3)I*": "Al to 2 Al and 1 Sc; I to 1 Sc", "H*": "H to 2 Al and 1 Sc"}, "along_the_path": {"before": {"eV_against_the_top_on_the_structures_mesh": -0.01, "parting_Al1–H6_Å": 1.94, "bonded": "Al to 2 Al and 1 Sc; H to 1 Al and 1 Sc; I to 1 Sc"}, "top": {"eV_against_the_top_on_the_structures_mesh": 0.0, "parting_Al1–H6_Å": 2.12, "bonded": "Al to 2 Al and 1 Sc; H to 1 Al and 1 Sc; I to 1 Sc"}, "after": {"eV_against_the_top_on_the_structures_mesh": -0.06, "parting_Al1–H6_Å": 2.8, "bonded": "Al to 2 Al and 1 Sc; H to 1 Al and 1 Sc; I to 1 Sc"}}, "at_the_top": {"bonds_to_the_slab_Å": {"Al1–Al(s)": [2.63, 2.84], "Al1–Sc(s)": [2.9], "H6–Al(s)": [1.9], "H6–Sc(s)": [2.06], "I7–Sc(s)": [3.08]}, "own_bonds_Å": {"Al1–C2": 1.96, "C2–H3": 1.1, "C2–H4": 1.1, "C2–H5": 1.1, "Al1–I7": 2.68}, "bader_charge_e": -1.1, "bader_charges_e": {"Al1": 1.18, "C2": -0.72, "H3": 0.01, "H4": 0.01, "H5": 0.01, "H6": -0.89, "I7": -0.69}, "work_function_eV": {"clean": 4.43, "with_it": 4.43}, "d_band_centre_of_the_bonded_atoms_when_clean_eV": 1.95, "largest_move_of_a_slab_atom_Å": 0.19, "wavenumbers_cm-1": "291i 27 40 66 73 99 125 139 194 234 626 639 669 913 1024 1165 1392 1396 2936 3013 3024", "structure_Å": "Al1 0.00 0.00 2.08; C2 -1.27 -0.05 3.58; H3 -0.82 -0.56 4.45; H4 -2.20 -0.56 3.31; H5 -1.51 0.99 3.88; H6 0.01 1.80 0.97; I7 2.32 1.02 2.95; Sc(s) 1.65 1.08 -0.05; Al(s) -1.32 1.08 -0.19; Al(s) 0.26 -1.53 -0.04"}}, "notes": ["No barrier was sought between the gas and its adsorbed state."], "run_times": ["a search for a fragment's poses with the learned potential PET-MAD (71 atoms): 544 s on 16 vCPUs (AMD EPYC).", "a search for a step's saddles with the learned potential PET-MAD (71 atoms): 943 s on 16 vCPUs (AMD EPYC).", "rev-vdW-DF2 search for a saddle and its ends in our DFT code, with the learned potential PET-MAD choosing the steps, 2 runs (71 atoms): 201 to 1,039 s each on 16 vCPUs (AMD EPYC).", "rev-vdW-DF2 relaxation of a slab in our DFT code (64 atoms): 17 s on 16 vCPUs (AMD EPYC).", "rev-vdW-DF2 single point on a slab in our DFT code, with a search for lower electronic states, 3 runs (64 to 71 atoms): 14 to 230 s each on 16 vCPUs (AMD EPYC).", "r²SCAN+rVV10 single point on a slab in our DFT code, with a search for lower electronic states, 2 runs (64 to 71 atoms): 59 to 121 s each on 16 vCPUs (AMD EPYC).", "optB88-vdW single point on a slab in our DFT code, with a search for lower electronic states, 2 runs (64 to 71 atoms): 23 to 41 s each on 16 vCPUs (AMD EPYC).", "RPBE single point on a slab in our DFT code, with a search for lower electronic states, 2 runs (64 to 71 atoms): 12 to 20 s each on 16 vCPUs (AMD EPYC).", "searches for saddles and their ends with a learned potential, and not DFT (71 atoms): 19 s on one shared H100.", "rev-vdW-DF2 force constants of an adsorbate by finite differences in our DFT code, 2 runs (71 atoms): 278 to 310 s each on 16 vCPUs (AMD EPYC)."]}